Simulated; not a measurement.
{"formula": "SrCaSn2Br8", "space_group": "P2/m", "property": "spin–orbit splittings at the band edges", "method": {"name": "r²SCAN with spin–orbit coupling", "program": "dft", "known_error": "In our tests on 11 semiconductors with no atom heavier than tellurium, r²SCAN's split-off energies were typically 5% under the measured ones (in Carrier and Wei, arXiv:cond-mat/0403409), while its gaps are usually too narrow, and its spin splittings have had only one test against measurement (Sakano et al., arXiv:1205.3005)."}, "notes": ["The bands, and so the gap, were made self-consistent with spin–orbit coupling, with no atom moved.", "The crystal has an inversion, which with time reversal keeps every level twofold, so no band's spins are split.", "Coordinates of k are in the reciprocal axes of the conventional cell.", "The remaining notes are on the crystal's structure and ground state.", "The gap of a halide in r²SCAN+rVV10 is typically 25 to 35% too narrow, by our tests."], "values": {"r²SCAN_gap_without_the_coupling_eV": 2.8, "r²SCAN_gap_with_the_coupling_eV": 2.72, "valence_top_at": "zone-boundary point k = (0.5, 0, 0)", "conduction_bottom_at": "zone-boundary point k = (0.5, 0, 0)", "valence_spin_splitting_meV": 0, "valence_spin_splitting_coefficient_α_eV_Å": 0, "conduction_spin_splitting_meV": 0, "conduction_spin_splitting_coefficient_α_eV_Å": 0}, "structure": {"cell": {"a": 6.672, "b": 8.855, "c": 7.015, "beta": 90.31}, "sites": [["Sr", "1a", 0, 0, 0], ["Ca", "1b", 0, 0.5, 0], ["Sn", "2l", 0.5, 0.2553, 0.5], ["Br", "2m", 0.2522, 0, 0.6421], ["Br", "2n", 0.2423, 0.5, 0.656], ["Br", "4o", 0.2497, 0.2611, 0.1482]], "relaxed_in": "r²SCAN+rVV10", "starting_structure": "a calculated one from the Alexandria database"}, "ground_state": {"method": "r²SCAN+rVV10", "program": "dft", "energy_above_hull_meV_per_atom": 51, "magnetic_order": "none"}, "notes_on_the_results": {"notes": ["Without the coupling, neither edge is a threefold level that lies clear of the other bands, so no split-off energy is given."]}, "run_times": {"this_property": ["r²SCAN single point, 2 runs (12 atoms): 23 s (24 k-points) and 24 s (96 k-points) on 4 vCPUs (Intel Xeon).", "r²SCAN single point with band energies (12 atoms, 24 k-points, bands at 70 k-points): 27 s on 16 vCPUs (Intel Xeon).", "r²SCAN single point with band energies (12 atoms, 24 k-points, bands at 25 k-points): 26 s on 4 vCPUs (Intel Xeon).", "r²SCAN+SOC single point with band energies (12 atoms, 24 k-points, with a search for the band edges over many further k-points): 25 s on 16 vCPUs (Intel Xeon).", "Together these used 19 vCPU-minutes."]}}